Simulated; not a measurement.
{"formula": "BaLaPuO6", "space_group": "P-31c", "property": "magnetic ordering temperature, exchange couplings and magnons", "method": {"name": "r²SCAN+U (U = 1 eV on Pu) fit to collinear orders' energies, with a classical Monte Carlo", "program": "The DFT code and UppASD 6.0.2", "known_error": "Our tests had too few crystals with such spins to give its error."}, "notes": ["These values belong to the calculated collinear order, which may well not be the real one, and another order would have others.", "The couplings are from the energies of collinear orders, with the relaxed crystal held. 10 runs were made, in cells of up to 36 atoms. The k-meshes have 16 to 48 points.", "The Curie–Weiss temperature is much rougher than an ordering temperature, and can have the wrong sign where couplings compete.", "With the same couplings, quantum spins S would have mean-field and Curie–Weiss temperatures (S + 1)/S times as large as these classical ones.", "With a U the couplings and magnons may still be too strong. Classical spins order too low, which can hide that in the temperature.", "The remaining notes are on the crystal's structure and ground state.", "With spin–orbit coupling a gap in r²SCAN+U is usually too narrow, so it needn't be nearer the real one than the gap without.", "r²SCAN+U can choose the wrong magnetic order, or give one to a crystal that really has none."], "caution": "Some of these results are doubtful; see the notes after them.", "structure": {"cell": {"a": 6.09, "c": 10.26}, "sites": [["Ba", "2b", 0, 0, 0], ["La", "2c", "1/3", "2/3", 0.25], ["Pu", "2d", "2/3", "1/3", 0.25], ["O", "12i", 0.0493, 0.3975, 0.6446]], "relaxed_in": "r²SCAN+U (U = 1 eV on Pu)", "starting_structure": "a calculated one from the Alexandria database"}, "values": {"curie_temperature_K": null}, "ground_state": {"method": "r²SCAN+U", "program": "dft", "energy_above_hull_meV_per_atom": 105, "magnetic_order": "ferromagnetic", "kind_of_order_is_decided_in_this_method": false}, "notes_on_the_results": {"notes": ["Because of the f moments of Pu, none of the figures below is given as a value.", "They are fitted to E = −Σ J e·e over pairs of unit vectors, so a positive J favours parallel spins. There are 3 couplings, out to 8.7 Å, which take in those of longer bonds. The fit misses the energies by 0.00 meV per spin, where those energies span 0.28 meV per spin. The spins are Pu 1.0 μB, by the orders' net moments. Spin–orbit coupling is left out, and the functional describes the f moments of Pu badly, so what follows may be far from the truth.", "The chief couplings in meV, each with the first atom's number of such neighbours: Pu–Pu +0.03 (6 at 6.09 Å), +0.04 (6 at 6.22 Å), −0.03 (6 at 8.70 Å).", "All of one atom's couplings add up to: Pu +0.20 meV.", "Cooled in UppASD, the model ends in another collinear order, 0.02 meV per spin below this order. That gain is 13.9% of the cooled state's energy. In that state the Pu–Pu pairs at 6.09 Å that are parallel in this order have a mean cosine of −0.33, and the Pu–Pu pairs at 8.70 Å that are parallel in this order have a mean cosine of −1.00.", "In a classical Monte Carlo (UppASD) the cooled state orders at 0.44 K, against 0.89 K in mean field. That state isn't the collinear order that was calculated. The order's stiffness depends on distant couplings, which stand in for all longer ones, so the Monte Carlo's figure is rough. The Curie–Weiss temperature is +0.77 K for these classical spins.", "The remaining notes are on the crystal's structure and ground state.", "The ground state's moments on plutonium are the spins alone, without the orbital moments that spin–orbit coupling brings. The real moments on plutonium, and their order, may be quite different, or they may vanish.", "The magnetic order is undecided, since the lowest states are too close to rank with confidence."]}, "run_times": {"this_property": ["r²SCAN+U single point, 2 runs (18 atoms, 48 k-points, spin-polarised): 53 to 78 s each on 4 vCPUs (Intel Xeon).", "r²SCAN+U single point, 8 runs (36 atoms, spin-polarised): from 34 s (32 k-points) to 2.1 min (16 k-points) on 16 vCPUs (Intel Xeon), summing to 7.7 min.", "UppASD, classical Heisenberg Monte Carlo temperature scan with the model's ground state (2 spins and 18 couplings per cell, supercells of some thousands of spins): 30 s on 16 vCPUs (AMD EPYC).", "Together these used 2.3 vCPU-hours."]}}